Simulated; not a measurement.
{"step": "Rh(CH2CHCH2)(CO)2* → Rh(CH2CHCH)(CO)2* + H*", "covered_by": "H*, 10 in the cell, or 9.9 a nm²", "face": "Rh(111)", "about": "Part of a network of reactions for the thermal atomic layer deposition of Rh on itself. The slab was cut from the crystal at rev-vdW-DF2's lattice (a = 3.811 Å), and is 6.6 Å thick, with its lowest 50% of atoms held. In rev-vdW-DF2's tests of this slab with Cl, CO and an adatom, a finer k-mesh than the energies' moved an energy of adsorption by up to 0.01 eV (0.6%), a wider cell (where the site was the same) by 0.04 eV (2.1%), and more held layers by 0.06 eV (3.0%), where the percentages are of those energies' mean size. The clean slab has no moment in rev-vdW-DF2, but r²SCAN+rVV10 has a magnetic state that is 3 meV an atom lower, which isn't used.", "method": "Plane-wave PAW DFT in our DFT code. rev-vdW-DF2 made the structures and vibrations, from starts that learned potentials proposed, and r²SCAN+rVV10, optB88-vdW and RPBE are single points on those structures. optB88-vdW is close kin to rev-vdW-DF2, so their agreement shows little. RPBE has no dispersion, so it binds large fragments too weakly, to the slab and to each other. A star marks what is adsorbed. Energies are electronic, with no zero-point energy unless they say so. PET-MAD ran with D3 dispersion. The slab is Rh64, with its lowest 32 atoms held, in a cell of 1.01 nm² by 25 Å, with a dipole correction. Its k-mesh is 2×2 shifted for structures and 3×3 shifted for energies, which are extrapolated from a Gaussian smearing of 0.2 eV. Each energy had a search for lower electronic states. rev-vdW-DF2's also tested for a magnet, and the other methods have spin only where it found one. In a bond or a structure the slab's atoms are marked (s) and the layer's (l), and z is from the slab's highest atom under the layer alone. Atoms count as bonded within 1.22 times the sum of their covalent radii plus 0.1 Å, and hollows of different stacking aren't told apart. Wavenumbers are with the slab held still, so by the reduced mass the stretch of a bond to one of its atoms is too low, by up to about half where that atom is much the lighter. The layer is held still too, so the stretch of a heavy atom's bond to one of its light atoms can be several times too low. The layer's copies are spectators, and whatever the equation names is added to them. Every structure has that same count, which stay whole on the slab but are arranged anew, and its energy is taken against the layer alone, as its own search arranged it, which needn't be the lowest way. What is added can squeeze the spectators into the rest of a small cell, which can cost more than on a wide face at this coverage. Only a metal atom that is added, bare or in a complex, may bond to spectators, and not if one of its ligands is their like. Any other bond to one counts as another species, and so as another step. Whether such a layer would form, or last at a process's temperature, isn't tested here. Each reactant and product is at its lowest found, in a cell of its own with the whole layer. But Rh(CH2CHCH2)(CO)2* was sought by landing the free molecule, so a lower form may lie behind a barrier. A path may pass through such a form, and the values still count from the given one.", "the_layer_alone_in_rev-vdW-DF2": {"copies_by_their_bonds": {"H to 3 Rh": 10}}, "search": "The learned potential PET-MAD began 18 scans and 40 guesses with the bonds half made, tried tops in 64 further arrangements of the spectators, and refined the lowest. A further search put DFT's top on the clean face among the spectators. DFT tried only the lowest few paths, and a lower one may exist. Moves between sites, of the spectators too, are taken to be faster than the step.", "known_errors": ["Against 15 barriers of small molecules on Ru, Rh, Ir and NiAl, derived from measurements (three are those of functionals that match molecular beams, one of them RPBE), the mean absolute error was 0.41 eV (46% of the mean size) in rev-vdW-DF2, 0.50 (55%) in r²SCAN+rVV10, 0.35 (39%) in optB88-vdW and 0.16 (18%) in RPBE. On average rev-vdW-DF2 put the 7 from the gas 0.56 eV (77%) too low, the 5 splittings on the surface 0.29 eV (31%) too low and the 3 recombinations 0.28 eV (22%) too high. In rev-vdW-DF2, 29 differences between them of over 0.2 eV (0.87 on average) were 58% off, and 86% had the right sign. So rev-vdW-DF2 missed our pass mark (0.2 eV and 25%, with differences under 50% off and 85% right in sign). RPBE met it. Trends between faces are barely tested. No measured case had a halogen, a precursor or a large ligand, or was on Mo or a silicide.", "In all 26 whole reactions that were checked against tabulated enthalpies (of metal halides, carbonyls and RuO₄), all four methods put the way from the gaseous precursor to the film too far uphill, by a mean 1.6 to 1.9 eV a molecule (47% to 57% of the mean size). Their spread doesn't show this error, and how it's shared among the steps is unknown.", "That check is of clean faces. Among spectators only two values were checked, water's binding among O on Ru and CO's barrier to burning among O on Rh (with 0.44 of a layer, against the measured 0.5), and the mean absolute error was 0.18 eV (20% of the mean size) in rev-vdW-DF2, 0.33 (37%) in r²SCAN+rVV10, 0.18 (21%) in optB88-vdW and 0.27 (30%) in RPBE. These are too few for a pass.", "A lower arrangement may exist. A fragment that is no step's reactant has seldom had such a start.", "Of 161 random states and tops on covered faces, a search twice as long from another seed found one lower by over 0.1 eV for 29 (18%), by 1.12 eV at most, and only a higher one for 25. It found one for 1 of the 2 that had none.", "In 14 random cases with no spin in the narrower cells, VASP's r²SCAN+rVV10 gave the saddles' heights over their two ends within 0.008 eV of this program's on average (1.0% of their mean size), and 0.04 eV at worst."], "outcome": "The top is a saddle that was converged on DFT's forces, with a negative curvature along its mode. DFT relaxations from its two sides gave the structures before and after it. Those could stop at 0.05 eV/Å, so either may be a shelf and no true minimum.", "top_above_the_reactants_eV": {"covered": {"rev-vdW-DF2": 1.15, "r²SCAN+rVV10": 1.03, "optB88-vdW": 1.35, "RPBE": 1.65, "range": "0.62 eV, 48% of their mean size (0.32 eV without RPBE)"}, "clean": {"rev-vdW-DF2": 0.69, "r²SCAN+rVV10": 0.57, "optB88-vdW": 0.89, "RPBE": 1.21}}, "top_above_the_free_molecule_eV": {"covered": {"rev-vdW-DF2": -1.89, "r²SCAN+rVV10": -2.49, "optB88-vdW": -1.69, "RPBE": 0.34, "range": "2.83 eV, 177% of their mean size (0.80 eV without RPBE)", "signs": "differ, but only by RPBE's"}, "clean": {"rev-vdW-DF2": -2.58, "r²SCAN+rVV10": -3.21, "optB88-vdW": -2.36, "RPBE": -0.42}}, "rise_of_the_top_from_the_clean_face_eV": {"rev-vdW-DF2": 0.69, "r²SCAN+rVV10": 0.72, "optB88-vdW": 0.67, "RPBE": 0.76, "range": "0.09 eV, 13% of their mean size (0.05 eV without RPBE)", "signs": "agree"}, "entrance": "PET-MAD pressed the molecule through the layer onto the slab and lifted it off in several ways, and DFT relaxed only the highest point of the lowest one or two, with the height of its centre held and springs that keep its bonds from stretching far, which can raise it. A point whose layer then moved by over 0.8 Å is passed over, so the easiest way in may be lower. It lay 3.1 Å from the slab, and at -0.56 eV against the free molecule in rev-vdW-DF2. So no clear barrier over the gas was seen, but the potential may hide one further in.", "rates": {"about": "By transition-state theory, at kT/h over the highest in free energy of the top and the two sides, with no tunnelling, diffusion or count of equivalent paths. Where two fragments meet, a constant is per site, and is to be multiplied by both coverages. The adsorbate's atoms vibrate harmonically on a rigid slab, with imaginary modes and those under 50 cm⁻¹ raised to that, which understates the entropy of what is loosely bound. They leave out the layer's own vibrations and the entropy of its arrangements. The products apart have no energy here, so no rise to them is counted.", "°C": [200, 300, 400], "forward": {"rev-vdW-DF2_zero_point_change_to_the_top_eV": -0.17, "rev-vdW-DF2_prefactor_over_the_top_at_300_°C_per_s": "2.9e+11", "log10_rate_constant_per_s": {"rev-vdW-DF2": [1.0, 2.8, 4.1], "r²SCAN+rVV10": [2.2, 3.8, 5.0], "optB88-vdW": [-1.2, 1.1, 2.6], "RPBE": [-4.4, -1.6, 0.4], "range": [6.6, 5.4, 4.6], "range_without_RPBE": [3.4, 2.7, 2.4]}}, "from_the_gas": {"about": "Of an ideal gas that is trapped at every collision, and then either leaves or takes this step, on 15 sites a nm². It assumes a free way to where the path begins, which may be a ready hole in the layer, so the real chance may be orders of magnitude lower.", "collisions_per_site_and_s_at_10_Pa": [5700.0, 5200.0, 4800.0], "log10_chance_per_collision_if_the_way_in_is_free": {"rev-vdW-DF2": [0.0, 0.0, 0.0], "r²SCAN+rVV10": [0.0, 0.0, 0.0], "optB88-vdW": [0.0, 0.0, 0.0], "RPBE": [-9.5, -9.0, -8.6], "range": [9.5, 9.0, 8.6], "range_without_RPBE": [0.0, 0.0, 0.0]}}}, "in_rev-vdW-DF2": {"apart": {"Rh(CH2CHCH2)(CO)2*": "Rh to 3 Rh; C to 1 Rh (×2)", "H*": "H to 3 Rh"}, "along_the_path": {"before": {"eV_against_the_top_on_the_structures_mesh": -0.44, "parting_C7–H9_Å": 1.12, "bonded": "Rh to 3 Rh; C to 1 Rh (×2); C to 3 Rh"}, "top": {"eV_against_the_top_on_the_structures_mesh": 0.0, "parting_C7–H9_Å": 1.61, "bonded": "Rh to 3 Rh; C to 2 Rh; H to 1 Rh; C to 1 Rh; C to 3 Rh"}, "after": {"eV_against_the_top_on_the_structures_mesh": -0.56, "parting_C7–H9_Å": 2.57, "bonded": "Rh to 3 Rh; C to 3 Rh (×2); H to 3 Rh; C to 1 Rh"}}, "at_the_top": {"bonds_to_the_slab_Å": {"Rh1–Rh(s)": [2.65, 2.66, 2.79], "C7–Rh(s)": [2.1, 2.13], "H9–Rh(s)": [1.61], "C10–Rh(s)": [2.04], "C12–Rh(s)": [2.02, 2.03, 2.11]}, "own_bonds_Å": {"Rh1–C2": 2.21, "Rh1–C5": 2.16, "C2–C5": 1.41, "C5–C7": 1.47, "Rh1–C10": 1.94, "C10–O11": 1.19, "Rh1–O13": 2.27, "C12–O13": 1.23}, "bader_charge_e": -0.39, "bader_charges_e": {"Rh1": 0.45, "C2": -0.1, "C5": -0.05, "C7": -0.21, "C10": 0.82, "O11": -1.09, "C12": 0.62, "O13": -1.08}, "work_function_eV": {"the_layer_alone": 5.47, "with_it": 5.03}, "wavenumbers_cm-1": "757i 76 78 112 148 155 185 204 229 251 260 311 350 354 382 409 416 424 460 501 503 584 727 885 915 931 960 1072 1196 1217 1361 1460 1515 1770 1894 2889 3016 3039 3130", "to_the_nearest_spectators_Å": ["H9–H(l) 2.17", "C10–H(l) 2.42", "H8–H(l) 2.43"], "structure_Å": "Rh1 0.00 0.00 2.22; C2 -0.46 -1.37 3.90; H3 -1.49 -1.19 4.20; H4 0.29 -1.29 4.69; C5 -0.15 -2.09 2.74; H6 0.85 -2.53 2.62; C7 -1.15 -2.39 1.69; H8 -2.15 -2.10 2.07; H9 -0.99 -3.99 1.63; C10 -1.87 0.51 2.14; O11 -2.77 0.63 2.90; C12 2.43 0.10 1.38; O13 2.24 0.03 2.59; Rh(s) -0.29 -1.43 0.00; Rh(s) -1.63 0.91 0.16; Rh(s) 1.08 0.92 -0.02; Rh(s) -1.52 -3.74 0.14; Rh(s) 3.76 0.93 0.10; Rh(s) 2.41 -1.39 0.00; H(l) -3.00 -4.49 0.97; H(l) -1.62 2.59 0.95; H(l) -4.30 -2.18 0.95"}}, "run_times": ["a search for a fragment's layers with the learned potential PET-MAD (88 atoms): 686 s on 16 vCPUs (AMD EPYC).", "anneals by molecular dynamics, and relaxations with a learned potential, and not DFT (74 atoms): 103 s on one shared H100.", "relaxations with a learned potential, and not DFT (74 atoms): 1 s on one shared H100.", "rev-vdW-DF2 relaxation of a slab in our DFT code, 4 runs (74 atoms): 26 to 31 s each on 16 vCPUs (AMD EPYC).", "rev-vdW-DF2 single point on a slab in our DFT code, with a search for lower electronic states, 4 runs (74 to 87 atoms): 24 to 1,166 s each on 16 vCPUs (AMD EPYC, Intel Xeon).", "a search for a fragment's poses with the learned potential PET-MAD (77 atoms): 1,433 s on 16 vCPUs (AMD EPYC).", "a search for a step's saddles with the learned potential PET-MAD, 3 runs (77 to 87 atoms): 280 to 1,436 s each on 16 vCPUs (AMD EPYC, Intel Xeon).", "a search for a fragment's poses among spectators with the learned potential PET-MAD (87 atoms): 975 s on 16 vCPUs (Intel Xeon).", "rev-vdW-DF2 search for a saddle and its ends in our DFT code, with the learned potential PET-MAD choosing the steps, 3 runs (87 atoms): 617 to 1,167 s each on 16 vCPUs (AMD EPYC, Intel Xeon).", "r²SCAN+rVV10 single point on a slab in our DFT code, with a search for lower electronic states, 2 runs (74 to 87 atoms): 267 to 272 s each on 16 vCPUs (AMD EPYC, Intel Xeon).", "optB88-vdW single point on a slab in our DFT code, with a search for lower electronic states, 2 runs (74 to 87 atoms): 78 to 91 s each on 16 vCPUs (Intel Xeon).", "RPBE single point on a slab in our DFT code, with a search for lower electronic states, 2 runs (74 to 87 atoms): 38 to 86 s each on 16 vCPUs (AMD EPYC, Intel Xeon).", "rev-vdW-DF2 force constants of an adsorbate by finite differences in our DFT code, 3 runs (87 atoms): 456 to 1,577 s each on 16 vCPUs (AMD EPYC, Intel Xeon)."]}